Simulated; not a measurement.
{"formula": "Ag5Ga2Al4", "space_group": "C2/m", "property": "orbital make-up of the electronic states", "method": {"name": "r²SCAN, with Löwdin's projections of the states", "program": "our DFT code", "known_error": "In our tests on 61 crystals, our DFT code and VASP agreed within 0.05 eV on a centre and 1 point on a share nine times in ten, but another choice of orbitals often changes a share by 10 to 60% of itself, and typically moves a centre by 0.1 eV, or by 0.3 for an early metal's d and 0.7 for a metal's p."}, "notes": ["Our DFT code projects the states on free atoms' orbitals, made orthogonal by Löwdin's method, and our own script averages over energy, so counts and shares are approximate.", "A shell's centre is the mean energy of the middle 80% of its filled states, over all its element's atoms, and its marks are the means around their 10% and 90% points. Its count includes its share of the bonds, so a formally empty shell has one too.", "Energies are from the Fermi level, and states are counted down to −12 eV, or −17 for Ga 4s, Ga 4p and Al 3p. A shell may have gaps between its marks, so its centre is a mean and needn't be a level. Weight in a distant band can pull a mark far out, and the centre too.", "Densities of states are of both spins, and are converged to about 5%, except beside narrow peaks and in dips. Those at the Fermi level are averaged over about 0.1 eV, so beside a steep edge they take in its tail.", "The rest of the states lies in shells that aren't named, such as most elements' outer s, or in no orbital, as between the atoms. Most metals' empty p shells aren't projected on, so their neighbours' counts and shares take in part of that weight."], "values": {"filled_shells": {"Ag 4d": {"electrons_per_atom": 9.8, "centre_eV": -5.47, "lower_mark_eV": -6.8, "upper_mark_eV": -4.1}, "Ga 4s": {"electrons_per_atom": 1.3, "centre_eV": -5.83, "lower_mark_eV": -9.7, "upper_mark_eV": -1.3}, "Ga 4p": {"electrons_per_atom": 2.1, "centre_eV": -3.44, "lower_mark_eV": -7.9, "upper_mark_eV": -0.6}, "Al 3p": {"electrons_per_atom": 2.3, "centre_eV": -4.19, "lower_mark_eV": -8.3, "upper_mark_eV": -0.8}}, "states_at_the_fermi_level_per_eV_per_atom": 0.3, "mean_states_per_eV_per_atom_in_ranges_from_the_fermi_level": {"−1.5 to 0 eV": 0.3, "−0.3 to 0 eV": 0.27, "0 to 0.3 eV": 0.34, "0 to 1.5 eV": 0.32}, "shares_at_the_fermi_level_percent": {"Al 3p": 30, "Ga 4p": 23, "Ag 4d": 7, "Ga 4s": 7, "the rest": 34}, "states_at_the_fermi_level_per_eV_per_atom_of_its_element": {"Ag 4d": 0.048, "Ga 4s": 0.11, "Ga 4p": 0.37, "Al 3p": 0.24}}, "structure": {"cell": {"a": 18.868, "b": 3.008, "c": 7.147, "beta": 100.82}, "sites": [["Ag", "2a", 0, 0, 0], ["Ag", "4i", 0.2508, 0, 0.1764], ["Ag", "4i", 0.3756, 0, 0.8183], ["Ga", "4i", 0.3695, 0, 0.4559], ["Al", "4i", 0.1302, 0, 0.8627], ["Al", "4i", 0.494, 0, 0.3111]], "relaxed_in": "r²SCAN", "starting_structure": "a calculated one from the Alexandria database"}, "ground_state": {"method": "r²SCAN", "program": "our DFT code", "energy_above_hull_meV_per_atom": 109, "magnetic_order": "none"}, "notes_on_the_results": {"notes": ["Within 1.5 eV of the Fermi level the density of states, per eV and atom and averaged over about 0.1 eV, is highest (0.36) at +1.40 eV. Within 1.5 eV of the Fermi level it is lowest (0.23) at −0.40 eV."]}, "run_times": {"this_property": ["Our DFT code, r²SCAN single point with density of states (11 atoms, 720 k-points, 4,840-point k-mesh for the density of states): 57 s on 16 vCPUs (AMD EPYC)."]}}